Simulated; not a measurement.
{"formula": "La2Au2Sb", "space_group": "P4/mbm", "property": "orbital make-up of the electronic states", "method": {"name": "r²SCAN+rVV10, with Löwdin's projections of the states", "program": "our DFT code", "known_error": "In our tests on 61 crystals, our DFT code and VASP agreed within 0.05 eV on a centre and 1 point on a share nine times in ten, but another choice of orbitals often changes a share by 10 to 60% of itself, and typically moves a centre by 0.1 eV, or by 0.3 for an early metal's d and 0.7 for a metal's p."}, "notes": ["Our DFT code projects the states on free atoms' orbitals, made orthogonal by Löwdin's method, and our own script averages over energy, so counts and shares are approximate.", "A shell's centre is the mean energy of the middle 80% of its filled states, over all its element's atoms, and its marks are the means around their 10% and 90% points. Its count includes its share of the bonds, so a formally empty shell has one too.", "Energies are from the Fermi level, and states are counted down to −12 eV, or −17 for La 5d, Sb 5s and Sb 5p. A shell may have gaps between its marks, so its centre is a mean and needn't be a level. Weight in a distant band can pull a mark far out, and the centre too.", "Densities of states are of both spins, and are converged to about 5%, except beside narrow peaks and in dips. Those at the Fermi level are averaged over about 0.1 eV, so beside a steep edge they take in its tail.", "The rest of the states lies in shells that aren't named, such as most elements' outer s, or in no orbital, as between the atoms. Most metals' empty p shells aren't projected on, so their neighbours' counts and shares take in part of that weight.", "The d shell of La is wide enough to take in part of the neighbours' states, so its weight in the filled states and at the Fermi level can be too high.", "The f shell of La is empty in the free atom, so its count is mixed in from other states, and its weight in the filled states and at the Fermi level depends much on the projection.", "These states are calculated without spin–orbit coupling, which would split Au 5d and Sb 5p."], "values": {"filled_shells": {"La 5d": {"electrons_per_atom": 2.2, "centre_eV": -2.86, "lower_mark_eV": -6.5, "upper_mark_eV": -0.4}, "La 4f": {"electrons_per_atom": 0.2, "centre_eV": -2.29, "lower_mark_eV": -5.5, "upper_mark_eV": -0.3}, "Au 5d": {"electrons_per_atom": 9.5, "centre_eV": -5.25, "lower_mark_eV": -6.1, "upper_mark_eV": -4.3}, "Sb 5s": {"electrons_per_atom": 1.7, "centre_eV": -9.4, "lower_mark_eV": -10.0, "upper_mark_eV": -5.0}, "Sb 5p": {"electrons_per_atom": 3.7, "centre_eV": -2.65, "lower_mark_eV": -5.5, "upper_mark_eV": -0.8}}, "states_at_the_fermi_level_per_eV_per_atom": 0.44, "mean_states_per_eV_per_atom_in_ranges_from_the_fermi_level": {"−1.5 to 0 eV": 0.48, "−0.3 to 0 eV": 0.39, "0 to 0.3 eV": 0.63, "0 to 1.5 eV": 0.82}, "shares_at_the_fermi_level_percent": {"La 5d": 54, "La 4f": 8, "Sb 5p": 8, "Au 5d": 3, "Sb 5s": 2, "the rest": 25}, "states_at_the_fermi_level_per_eV_per_atom_of_its_element": {"La 5d": 0.6, "La 4f": 0.093, "Au 5d": 0.032, "Sb 5s": 0.043, "Sb 5p": 0.17}}, "structure": {"cell": {"a": 7.947, "c": 4.184}, "sites": [["La", "4g", 0.1762, 0.6762, 0], ["Au", "4h", 0.3762, 0.8762, 0.5], ["Sb", "2b", 0, 0, 0.5]], "relaxed_in": "r²SCAN+rVV10", "starting_structure": "a calculated one from the Alexandria database"}, "ground_state": {"method": "r²SCAN+rVV10", "program": "our DFT code", "energy_above_hull_meV_per_atom": 129, "magnetic_order": "none"}, "notes_on_the_results": {"notes": ["Within 1.5 eV of the Fermi level the density of states, per eV and atom and averaged over about 0.1 eV, is highest (1.59) at the upper end of that range. Within 1.5 eV of the Fermi level it is lowest (0.36) at −1.45 eV."]}, "run_times": {"this_property": ["Our DFT code, r²SCAN+rVV10 single point with density of states (10 atoms, 225 k-points, 1,296-point k-mesh for the density of states): 17 s on 16 vCPUs (AMD EPYC)."]}}